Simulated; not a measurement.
{"step": "SiF2I* → SiFI* + F*", "face": "Mo₅Si₃(110)", "about": "Part of a network of reactions for the thermal atomic layer deposition of Mo5Si3 on itself. The slab was cut from the crystal at rev-vdW-DF2's lattice (a = 9.661, c = 4.905 Å), and is 6.8 Å thick, with its lowest 39% of atoms held and Si outermost. In rev-vdW-DF2 it had the lowest surface energy of 18 endings of 3 low-index faces that aren't polar, each in its smallest cell, at chemical potentials midway between those of the film's equilibria with its two neighbouring solids. In rev-vdW-DF2's tests of this slab with Cl, CO and an adatom, a finer k-mesh than the energies' moved an energy of adsorption by up to 0.01 eV (0.7%), a wider cell (where the site was the same) by 0.010 eV (0.5%), and more held layers by 0.11 eV (5.8%), where the percentages are of those energies' mean size.", "method": "Plane-wave PAW DFT in our DFT code. rev-vdW-DF2 made the structures and vibrations, from starts that learned potentials proposed, and r²SCAN+rVV10, optB88-vdW and RPBE are single points on those structures. optB88-vdW is close kin to rev-vdW-DF2, so their agreement shows little, and RPBE has no dispersion, so it binds large fragments too weakly. A star marks what is adsorbed. Each fragment is alone in its cell on a clean face, where a film that grows is crowded and rough. Energies are electronic, with no zero-point energy unless they say so. The slab is Mo30Si24, with its lowest 21 atoms held, in a cell of 1.01 nm² by 22.5 Å, with a dipole correction. Its k-mesh is 2×2 shifted for structures and 3×3 for energies, which are extrapolated from a Gaussian smearing of 0.2 eV. Each energy had a search for lower electronic states. rev-vdW-DF2's also tested for a magnet, and the other methods have spin only where it found one. Wavenumbers are with the slab held still, so by the reduced mass the stretch of a bond to one of its atoms is too low, by up to about half where that atom is much the lighter. Reactants and products are each at their lowest found, and apart, from runs that aren't among those timed here. Atoms count as bonded within 1.22 times the sum of their covalent radii plus 0.1 Å, and hollows of different stacking aren't told apart.", "search": "The learned potential PET-MAD began 18 scans and 40 guesses with the bonds half made, and refined the lowest, which it also tried at 24 other places. Another learned potential climbed from 32 copies of the lowest tops. DFT tried 3 of the lowest paths, and a lower one may exist. Moves between sites and conformers are taken to be faster than the step. One calculator jumped between all these structures, which is the likely cause of any warning on its trajectory's energy.", "known_errors": ["Against 15 barriers of small molecules on Ru, Rh, Ir and NiAl, derived from measurements (three are those of functionals that match molecular beams, one of them RPBE), the mean absolute error was 0.41 eV (46% of the mean size) in rev-vdW-DF2, 0.50 (55%) in r²SCAN+rVV10, 0.35 (39%) in optB88-vdW and 0.16 (18%) in RPBE. On average rev-vdW-DF2 put the 7 from the gas 0.56 eV (77%) too low, the 5 splittings on the surface 0.29 eV (31%) too low and the 3 recombinations 0.28 eV (22%) too high. In rev-vdW-DF2, 29 differences between them of over 0.2 eV (0.87 on average) were 58% off, and 86% had the right sign. So rev-vdW-DF2 missed our pass mark (0.2 eV and 25%, with differences under 50% off and 85% right in sign). RPBE met it. Trends between faces are barely tested. No measured case had a halogen, a precursor or a large ligand, or was on Mo or a silicide.", "A random 162 steps were searched again on PET-MAD alone, about three times as hard and from another seed. In rev-vdW-DF2 its top was over 0.1 eV lower (about 14% of a typical barrier) in 24, and that much higher in 11. Only 10 of the lower ones were converged saddles that lead to the products, and those were at most 0.5 eV lower.", "As a test of the program alone, VASP made r²SCAN+rVV10 single points on the same structures for 1099 steps of smaller fragments without spin. Its barriers differed from our DFT code's by a mean 0.004 eV (0.6% of their mean size), and by at most 0.03."], "outcome": "The top is a saddle that was converged on DFT's forces, with a negative curvature along its mode. DFT relaxations from its two sides gave the structures before and after it. Those could stop at 0.05 eV/Å, so either may be a shelf and no true minimum.", "top_above_the_reactants_eV": {"rev-vdW-DF2": 0.6, "r²SCAN+rVV10": 0.61, "optB88-vdW": 0.6, "RPBE": 0.53, "range": "0.08 eV, 14% of their mean size (0.01 eV without RPBE)"}, "reaction_energy_eV": {"rev-vdW-DF2": 0.06, "r²SCAN+rVV10": 0.06, "optB88-vdW": 0.05, "RPBE": -0.06, "range": "0.12 eV, of values near zero (0.01 eV without RPBE)", "signs": "differ, but only by RPBE's"}, "rates": {"about": "By transition-state theory, at kT/h over the highest in free energy of the top and the two sides, with no tunnelling, diffusion or count of equivalent paths. Where two fragments meet, a constant is per site, and is to be multiplied by both coverages. The adsorbate's atoms vibrate harmonically on a rigid slab, with imaginary modes and those under 50 cm⁻¹ raised to that, which understates the entropy of what is loosely bound.", "°C": [200, 300, 400], "forward": {"rev-vdW-DF2_zero_point_change_to_the_top_eV": -0.03, "rev-vdW-DF2_prefactor_over_the_top_at_300_°C_per_s": "3.5e+12", "log10_rate_constant_per_s": {"rev-vdW-DF2": [6.4, 7.5, 8.3], "r²SCAN+rVV10": [6.3, 7.4, 8.2], "optB88-vdW": [6.4, 7.5, 8.3], "RPBE": [7.2, 8.1, 8.8], "range": [0.9, 0.7, 0.6], "range_without_RPBE": [0.1, 0.1, 0.1]}}, "backward": {"rev-vdW-DF2_zero_point_change_to_the_top_eV": -0.01, "rev-vdW-DF2_prefactor_over_the_top_at_300_°C_per_s": "2.7e+12", "log10_rate_constant_per_s": {"rev-vdW-DF2": [6.8, 7.8, 8.5], "r²SCAN+rVV10": [6.6, 7.6, 8.4], "optB88-vdW": [6.6, 7.7, 8.4], "RPBE": [6.3, 7.4, 8.1], "range": [0.5, 0.4, 0.4], "range_without_RPBE": [0.2, 0.2, 0.1]}}}, "in_rev-vdW-DF2": {"apart": {"SiF2I*": "Si to 1 Mo and 1 Si; I to 1 Mo", "F*": "F to 1 Si", "SiFI*": "Si to 2 Mo"}, "along_the_path": {"before": {"eV_against_the_top_on_the_structures_mesh": -0.59, "parting_Si2–F3_Å": 1.62, "bonded": "Si to 1 Mo and 1 Si; I to 1 Mo"}, "top": {"eV_against_the_top_on_the_structures_mesh": 0.0, "parting_Si2–F3_Å": 2.0, "bonded": "Si to 1 Mo and 1 Si; F to 1 Si"}, "after": {"eV_against_the_top_on_the_structures_mesh": -0.62, "parting_Si2–F3_Å": 3.79, "bonded": "Si to 2 Mo; F to 1 Si"}}, "at_the_top": {"bonds_to_the_slab_Å": {"Si2–Mo(s)": [2.44], "Si2–Si(s)": [2.83], "F3–Si(s)": [1.81]}, "own_bonds_Å": {"F1–Si2": 1.61, "Si2–F3": 2.0, "Si2–I4": 2.49}, "bader_charge_e": -0.67, "bader_charges_e": {"F1": -0.86, "Si2": 1.54, "F3": -0.9, "I4": -0.46}, "work_function_eV": {"clean": 4.92, "with_it": 5.21}, "d_band_centre_of_the_bonded_atoms_when_clean_eV": -0.32, "largest_move_of_a_slab_atom_Å": 0.13, "wavenumbers_cm-1": "64i 24 39 68 100 165 184 202 256 384 434 832", "structure_Å": "F1 0.00 0.00 2.67; Si2 -0.68 0.89 1.52; F3 -2.50 0.09 1.79; I4 -1.18 3.01 2.72; Mo(s) -0.49 0.51 -0.88; Si(s) -2.86 -0.15 0.02"}}, "run_times": ["a search for a fragment's poses with the learned potential PET-MAD (58 atoms): 344 s on 16 vCPUs (AMD EPYC).", "a search for a step's saddles with the learned potential PET-MAD (58 atoms): 1,398 s on 16 vCPUs (AMD EPYC).", "rev-vdW-DF2 search for a saddle and its ends in our DFT code, with the learned potential PET-MAD choosing the steps, 2 runs (58 atoms): 366 to 511 s each on 16 vCPUs (AMD EPYC, Intel Xeon).", "rev-vdW-DF2 relaxation of a slab in our DFT code (54 atoms): 20 s on 16 vCPUs (AMD EPYC).", "rev-vdW-DF2 single point on a slab in our DFT code, with a search for lower electronic states, 3 runs (54 to 58 atoms): 14 to 180 s each on 16 vCPUs (AMD EPYC, Intel Xeon).", "r²SCAN+rVV10 single point on a slab in our DFT code, with a search for lower electronic states, 2 runs (54 to 58 atoms): 105 to 181 s each on 16 vCPUs (Intel Xeon).", "optB88-vdW single point on a slab in our DFT code, with a search for lower electronic states, 2 runs (54 to 58 atoms): 19 to 33 s each on 16 vCPUs (AMD EPYC).", "RPBE single point on a slab in our DFT code, with a search for lower electronic states, 2 runs (54 to 58 atoms): 16 to 27 s each on 16 vCPUs (AMD EPYC).", "searches for saddles and their ends with a learned potential, and not DFT (58 atoms): 24 s on one shared H100.", "rev-vdW-DF2 force constants of an adsorbate by finite differences in our DFT code (58 atoms): 313 s on 16 vCPUs (Intel Xeon)."]}